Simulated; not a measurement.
{"formula": "Sr(N3)2", "space_group": "Fddd", "property": "infrared spectrum", "method": {"name": "r²SCAN, from the harmonic vibrations at Γ and the Born charges", "program": "dft", "known_error": "In our tests of r²SCAN on 200 measured infrared and Raman lines of 41 crystals, half of the frequencies were within 1.6% and nine in ten within 7%, soft ones worst, but no intensity was compared with a measurement."}, "notes": ["By symmetry, the optical modes are 4Ag + 5B1g + 6B2g + 6B3g, seen in Raman spectra alone; 4B1u + 5B2u + 5B3u, seen in infrared spectra alone; and 4Au, seen in neither.", "The lines are at their harmonic, transverse frequencies. Stability away from Γ wasn't calculated. Intensities are areas, averaged over directions and for a mole of the formula as it's written. A relative one has the largest as 100, and is null where symmetry forbids the line. Brackets give the direction of the field that is absorbed. Only the main shares of the kinetic energy are given. A line with no motion named may still stretch bonds.", "The remaining notes are on the crystal's structure and ground state.", "r²SCAN makes azides too stable beside N₂. So an azide can seem stable though the real one would release energy by giving off N₂.", "The gap in r²SCAN is typically 20 to 30% too narrow, by our tests."], "structure": {"origin_choice": 2, "cell": {"a": 6.108, "b": 11.575, "c": 11.811}, "sites": [["Sr", "8a", 0.125, 0.125, 0.125], ["N", "16g", 0.125, 0.125, 0.5002], ["N", "32h", 0.0201, 0.3089, 0.9985]], "relaxed_in": "r²SCAN", "starting_structure": "a measured one from the Crystallography Open Database"}, "values": {"infrared_active_lines": 14, "strongest_line_cm-1": 2171, "its_intensity_km_per_mol": 2357, "total_intensity_km_per_mol": 4419, "highest_polar_longitudinal_frequency_cm-1": 2247, "lines": [{"frequency_cm-1": 56, "symmetry": "B3u (∥ a)", "relative_intensity": 0, "raman_active": false, "kinetic_energy": "N 99%", "motion": "shifts N₃ groups"}, {"frequency_cm-1": 61, "symmetry": "B1g", "relative_intensity": null, "raman_active": true, "kinetic_energy": "N 99%", "motion": "shifts N₃ groups"}, {"frequency_cm-1": 110, "symmetry": "B3g", "relative_intensity": null, "raman_active": true, "kinetic_energy": "Sr 83%, N 17%"}, {"frequency_cm-1": 113, "symmetry": "B2g", "relative_intensity": null, "raman_active": true, "kinetic_energy": "Sr 81%, N 19%"}, {"frequency_cm-1": 139, "symmetry": "B2u (∥ b)", "relative_intensity": 0, "raman_active": false, "kinetic_energy": "N 97%", "motion": "shifts N₃ groups"}, {"frequency_cm-1": 143, "symmetry": "B1u (∥ c)", "relative_intensity": 4, "raman_active": false, "kinetic_energy": "N 56%, Sr 44%"}, {"frequency_cm-1": 145, "symmetry": "B1g", "relative_intensity": null, "raman_active": true, "kinetic_energy": "Sr 99%"}, {"frequency_cm-1": 152, "symmetry": "Ag", "relative_intensity": null, "raman_active": true, "kinetic_energy": "N 100%", "motion": "turns N₃ groups"}, {"frequency_cm-1": 157, "symmetry": "B3g", "relative_intensity": null, "raman_active": true, "kinetic_energy": "N 93%"}, {"frequency_cm-1": 157, "symmetry": "B2u (∥ b)", "relative_intensity": 5, "raman_active": false, "kinetic_energy": "N 67%, Sr 33%"}, {"frequency_cm-1": 167, "symmetry": "B2g", "relative_intensity": null, "raman_active": true, "kinetic_energy": "N 90%"}, {"frequency_cm-1": 179, "symmetry": "B3u (∥ a)", "relative_intensity": 11, "raman_active": false, "kinetic_energy": "N 52%, Sr 48%"}, {"frequency_cm-1": 182, "symmetry": "B1g", "relative_intensity": null, "raman_active": true, "kinetic_energy": "N 100%", "motion": "turns N₃ groups"}, {"frequency_cm-1": 192, "symmetry": "B3g", "relative_intensity": null, "raman_active": true, "kinetic_energy": "N 96%", "motion": "shifts N₃ groups"}, {"frequency_cm-1": 193, "symmetry": "Au", "relative_intensity": null, "raman_active": false, "kinetic_energy": "N 100%", "motion": "shifts N₃ groups"}, {"frequency_cm-1": 194, "symmetry": "B2g", "relative_intensity": null, "raman_active": true, "kinetic_energy": "N 100%", "motion": "shifts N₃ groups"}, {"frequency_cm-1": 203, "symmetry": "Ag", "relative_intensity": null, "raman_active": true, "kinetic_energy": "N 100%", "motion": "shifts N₃ groups"}, {"frequency_cm-1": 205, "symmetry": "B3u (∥ a)", "relative_intensity": 0, "raman_active": false, "kinetic_energy": "N 100%", "motion": "turns N₃ groups"}, {"frequency_cm-1": 227, "symmetry": "B2u (∥ b)", "relative_intensity": 3, "raman_active": false, "kinetic_energy": "N 87%", "motion": "turns N₃ groups"}, {"frequency_cm-1": 229, "symmetry": "B2g", "relative_intensity": null, "raman_active": true, "kinetic_energy": "N 91%"}, {"frequency_cm-1": 239, "symmetry": "B3g", "relative_intensity": null, "raman_active": true, "kinetic_energy": "N 94%"}, {"frequency_cm-1": 241, "symmetry": "B1u (∥ c)", "relative_intensity": 2, "raman_active": false, "kinetic_energy": "N 95%", "motion": "turns N₃ groups"}, {"frequency_cm-1": 286, "symmetry": "Au", "relative_intensity": null, "raman_active": false, "kinetic_energy": "N 100%", "motion": "turns N₃ groups"}, {"frequency_cm-1": 651, "symmetry": "B1g", "relative_intensity": null, "raman_active": true, "kinetic_energy": "N 100%", "motion": "bends N₃ groups"}, {"frequency_cm-1": 651, "symmetry": "B3u (∥ a)", "relative_intensity": 0, "raman_active": false, "kinetic_energy": "N 100%", "motion": "bends N₃ groups"}, {"frequency_cm-1": 652, "symmetry": "B2u (∥ b)", "relative_intensity": 1, "raman_active": false, "kinetic_energy": "N 100%", "motion": "bends N₃ groups"}, {"frequency_cm-1": 654, "symmetry": "B1u (∥ c)", "relative_intensity": 1, "raman_active": false, "kinetic_energy": "N 100%", "motion": "bends N₃ groups"}, {"frequency_cm-1": 663, "symmetry": "Ag", "relative_intensity": null, "raman_active": true, "kinetic_energy": "N 100%", "motion": "bends N₃ groups"}, {"frequency_cm-1": 665, "symmetry": "B3g", "relative_intensity": null, "raman_active": true, "kinetic_energy": "N 100%", "motion": "bends N₃ groups"}, {"frequency_cm-1": 666, "symmetry": "Au", "relative_intensity": null, "raman_active": false, "kinetic_energy": "N 100%", "motion": "bends N₃ groups"}, {"frequency_cm-1": 666, "symmetry": "B2g", "relative_intensity": null, "raman_active": true, "kinetic_energy": "N 100%", "motion": "bends N₃ groups"}, {"frequency_cm-1": 1401, "symmetry": "B1u (∥ c)", "relative_intensity": 0, "raman_active": false, "kinetic_energy": "N 100%", "motion": "stretches N–N symmetrically"}, {"frequency_cm-1": 1401, "symmetry": "Au", "relative_intensity": null, "raman_active": false, "kinetic_energy": "N 100%", "motion": "stretches N–N symmetrically"}, {"frequency_cm-1": 1405, "symmetry": "B1g", "relative_intensity": null, "raman_active": true, "kinetic_energy": "N 100%", "motion": "stretches N–N symmetrically"}, {"frequency_cm-1": 1405, "symmetry": "Ag", "relative_intensity": null, "raman_active": true, "kinetic_energy": "N 100%", "motion": "stretches N–N symmetrically"}, {"frequency_cm-1": 2114, "symmetry": "B3g", "relative_intensity": null, "raman_active": true, "kinetic_energy": "N 100%", "motion": "stretches N–N antisymmetrically"}, {"frequency_cm-1": 2162, "symmetry": "B2g", "relative_intensity": null, "raman_active": true, "kinetic_energy": "N 100%", "motion": "stretches N–N antisymmetrically"}, {"frequency_cm-1": 2171, "symmetry": "B3u (∥ a)", "relative_intensity": 100, "raman_active": false, "kinetic_energy": "N 100%", "motion": "stretches N–N antisymmetrically"}, {"frequency_cm-1": 2182, "symmetry": "B2u (∥ b)", "relative_intensity": 60, "raman_active": false, "kinetic_energy": "N 100%", "motion": "stretches N–N antisymmetrically"}]}, "ground_state": {"method": "r²SCAN", "program": "dft", "energy_above_hull_meV_per_atom": 60, "magnetic_order": "none"}, "notes_on_the_results": {"notes": ["The Born charges, as means over directions and each element's atoms, are 2.75 for Sr and −0.46 for N."]}, "run_times": {"this_property": ["r²SCAN DFPT Γ-point phonons, permittivity and Born charges with their ground state (14 atoms, 45 k-points, 45-point k-mesh for the density and further k-points of its own for the field's response): 19 s on 16 vCPUs (Intel Xeon)."]}}